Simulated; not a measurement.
{"formula": "Mn2RuSn", "space_group": "I-4m2", "property": "surface energy and work function", "of": {"face": "(0 0 1)", "terminations": ["MnRu, with MnSn at 1.95 Å beneath it as cut", "MnSn, with MnRu at 1.95 Å beneath it as cut"]}, "method": {"name": "r²SCAN on a slab", "program": "dft", "known_error": "In our r²SCAN tests on four faces of Fe and Ni, work functions were 0.25 to 1.0 eV too low, and Fe's mean surface energy matched measurement; other magnets' are untested."}, "notes": ["The slab was started in the crystal's magnetic order, and no other was tried at the face.", "The surface stress is rough: in our test on one face of a metal, it went from 0.8 to 1.9 N/m with the mesh and the thickness.", "The moments are sizes, for each element's outermost atoms, however deep those lie. Each is within a sphere whose radius is about 0.4 of its atom's shortest bond, so a change in that bond at the face changes the value by that alone.", "The cut breaks 12.6 Mn–Mn (2.79 Å), 12.6 Mn–Ru (2.79 Å), 12.6 Mn–Sn (2.79 Å) and 12.6 Ru–Sn (2.79 Å) bonds per nm², for the two new faces together.", "The slab's two sides differ, so its energy and stress are their means, and any pair of numbers is in the order of the terminations.", "The slab is bare and stoichiometric. A learned potential (PET-OMat) chose its cut and starting positions, from which r²SCAN relaxed it, with its middle held. A reconstruction may have been missed, and no other thickness was tried.", "The values leave out spin–orbit coupling.", "The remaining notes are on the crystal's structure and ground state.", "r²SCAN can give a metal moments that are too large, or that the real one lacks, and can choose the wrong order.", "r²SCAN's large moments on Mn made several metals' volumes over 5% too large in our tests."], "caution": "The crystal's structure or ground state is in some doubt; see the notes after the results.", "structure": {"cell": {"a": 3.977, "c": 7.804}, "sites": [["Mn", "2a", 0, 0, 0], ["Mn", "2c", 0, 0.5, 0.25], ["Ru", "2b", 0, 0, 0.5], ["Sn", "2d", 0, 0.5, 0.75]], "relaxed_in": "r²SCAN", "starting_structure": "a calculated one from the Materials Project", "slab": {"atoms": 32, "thickness_A": 15.6, "surface_cell": {"a": 5.62, "b": 5.62, "gamma": 90.0}}}, "values": {"mean_surface_energy_J_per_m2": 1.66, "work_function_eV": [4.28, 4.4], "mean_tensile_surface_stress_averaged_over_directions_N_per_m": 1.7, "outer_atoms_move_out_from_slab_middle_A": [{"Mn": 0.19, "Ru": -0.16}, {"Mn": -0.16, "Sn": 0.11}], "moment_within_spheres_of_topmost_atoms_μB": [{"Mn": 4.36}, {"Mn": 3.91}], "their_moment_within_spheres_in_the_crystal_μB": [{"Mn": 3.78}, {"Mn": 3.8}]}, "ground_state": {"method": "r²SCAN", "program": "dft", "energy_above_hull_meV_per_atom": 0, "magnetic_order": "ferrimagnetic"}, "notes_on_the_results": {"notes": ["Another cut of this face gives 1.76 J/m².", "The remaining notes are on the crystal's structure and ground state.", "The crystal's relaxation began in space group F-43m with 4 atoms in the primitive cell, and didn't keep that symmetry.", "Its opposed Mn moments are equal, as in an antiferromagnet, and it counts as ferrimagnetic only because no symmetry relates their sites.", "Against the structure on which the magnetic orders were first compared, the lowest one's relaxation strains the crystal by up to 21.2%."]}, "run_times": {"this_property": ["The learned potential PET-OMat, first guess at the structure, which DFT may not use (16 atoms): 9 s on 4 vCPUs (AMD EPYC).", "The learned potential PET-OMat, screening and relaxations of candidate slabs, 3 runs (at most 96 atoms): from 52 s (1 face) to 2.6 min (11 faces) on 16 vCPUs (AMD EPYC), summing to 4.5 min.", "r²SCAN relaxation in a fixed cell, 5 runs (spin-polarised, cell with vacuum): from 85 s (32 atoms, 49 k-points, 4 steps) to 11 min (64 atoms, 20 k-points, 6 steps) on 16 vCPUs (AMD EPYC), summing to 28 min.", "r²SCAN single point, 9 runs (spin-polarised): from 47 s (16 atoms, 900 k-points) to 6.0 min (64 atoms, 42 k-points, cell with vacuum) on 16 vCPUs (AMD EPYC), summing to 23 min.", "Together these used 15 vCPU-hours.", "These runs were for 5 cuts of its faces together."]}}